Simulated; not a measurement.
{"formula": "KB6", "space_group": "Pm-3m", "property": "relaxed structure and ground state", "method": {"name": "PBEsol", "program": "dft", "in_general": "The crystal is relaxed with density functional theory in a plane-wave PAW code, using PBEsol, a GGA functional, with spin. DFT starts from a learned potential's guess (PET-MAD or PET-OMat) where that lies near the starting structure, and from the starting structure too where the guess goes far. A few collinear magnetic orders are tried wherever a moment survives, and the relaxation keeps the starting symmetry unless such an order lowers it. All this is at 0 K, for perfectly ordered crystals, without zero-point energy, spin–orbit coupling, a Hubbard U or long-range dispersion forces."}, "structure": {"cell": {"a": 4.2}, "sites": [["K", "1a", 0, 0, 0], ["B", "6f", 0.199, 0.5, 0.5]], "relaxed_in": "PBEsol", "starting_structure": "a calculated one from the Materials Project", "before_relaxation": {"space_group": "Pm-3m", "cell": {"a": 4.212}, "sites": [["K", "1a", 0, 0, 0], ["B", "6f", 0.1989, 0.5, 0.5]]}}, "values": {"volume_Å3_per_atom": 10.58, "density_g_per_cm3": 2.33, "formation_energy_eV_per_atom": -0.008, "band_gap_eV": 0.0, "magnetic_order": "none"}, "notes_on_the_results": {"notes": ["Relaxed KB₆: space group Pm-3m, 7 atoms in the primitive cell, 10.58 Å³ per atom, 2.33 g/cm³", "Neighbours: K has 24 B at 3.09 Å. B has 5 B (1 at 1.67 and 4 at 1.79 Å) and 4 K at 3.09 Å.", "Formation energy: −0.008 eV per atom, from bcc K (space group Im-3m) and α-rhombohedral B (space group R-3m).", "Magnetism: no moments survive from a start with parallel spins.", "Band gap (PBEsol): none, so it is a metal. The density of states at the Fermi level, averaged over about 0.1 eV, is 0.21 per eV per atom."]}, "run_times": {"this_calculation": ["PBEsol single point, 4 runs (7 atoms): from 3 s (128 k-points, spin-polarised) to 5 s (500 k-points, spin-polarised, light settings) on 4 vCPUs (AMD EPYC), summing to 17 s.", "PBEsol relaxation (7 atoms, 500 k-points, 6 steps): 4 s on 4 vCPUs (AMD EPYC).", "PBEsol single point with band energies (7 atoms, 686 k-points, bands at 118 k-points): 8 s on 4 vCPUs (AMD EPYC).", "Together these used 1.9 vCPU-minutes."]}}